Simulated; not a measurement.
{"formula": "Na3Y2PuSe6", "space_group": "C2/m", "property": "band gap", "method": {"name": "HSE06, without phonons or spin–orbit coupling", "program": "dft", "known_error": "We have no test on such magnets, and in our tests on four magnetic dioxides of actinides HSE06 missed the measured gap by 0.3 eV on average."}, "notes": ["Whether the gap is direct is judged in the zone of the magnetic cell, which is twice as large as the crystal's primitive cell and folds its bands.", "Spin–orbit coupling, which is left out, splits a partly filled f shell, and may change this gap markedly.", "The remaining notes are on the crystal's structure and ground state.", "A partly filled 5f shell has several states in r²SCAN, and a calculation can end in one that is up to 0.1 eV per atom above the lowest, with another gap and another ranking of the magnetic orders.", "r²SCAN puts the filled 5f levels of plutonium too high and the empty ones too low, so the real gap may be much wider than r²SCAN's.", "r²SCAN+rVV10 can choose the wrong magnetic order, or give one to a crystal that really has none."], "caution": "The crystal's structure or ground state is in some doubt; see the notes after the results.", "values": {"band_gap_eV": 2.45, "gap_type": "indirect", "least_direct_gap_eV": 2.56, "band_gap_with_spin_orbit_eV": null}, "structure": {"cell": {"a": 7.186, "b": 12.472, "c": 7.257, "beta": 109.33}, "sites": [["Na", "2a", 0, 0, 0], ["Na", "4g", 0, 0.3344, 0], ["Y", "4h", 0, 0.1668, 0.5], ["Pu", "2d", 0, 0.5, 0.5], ["Se", "4i", 0.2396, 0, 0.7344], ["Se", "8j", 0.2475, 0.3306, 0.7344]], "relaxed_in": "r²SCAN+rVV10", "starting_structure": "a calculated one from the Alexandria database"}, "ground_state": {"method": "r²SCAN+rVV10", "program": "dft", "energy_above_hull_meV_per_atom": 1, "band_gap_eV": 0.99, "band_gap_with_spin_orbit_eV": 0.86, "magnetic_order": "antiferromagnetic", "kind_of_order_is_decided_in_this_method": false}, "notes_on_the_results": {"notes": ["HSE06 with spin–orbit coupling isn't set up here for magnets. The change that the coupling makes in r²SCAN+rVV10 would leave a gap of 2.32 eV, but what it does to this partly filled shell there needn't hold in HSE06.", "The remaining notes are on the crystal's structure and ground state.", "The ground state's moments on plutonium are the spins alone, without the orbital moments that spin–orbit coupling brings. The real moments on plutonium, and their order, may be quite different, or they may vanish.", "The ground state's band edges weren't searched for again with spin–orbit coupling, so its gap with that may be too wide."]}, "run_times": {"this_property": ["HSE06 single point with band energies, 2 runs (24 atoms, 18 k-points, bands at 8 k-points, spin-polarised): 20 to 59 min each on 32 vCPUs (Intel Xeon).", "PBEsol+U single point, 2 runs (24 atoms, 4 k-points, spin-polarised): 46 s to 6.3 min each on 4 vCPUs (Intel Xeon).", "PBEsol+U search for the lowest filling of the orbitals (24 atoms, 4 k-points, spin-polarised, light settings): 11 min on 4 vCPUs (Intel Xeon).", "Together these used 43 vCPU-hours."]}}